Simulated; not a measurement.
{"material": "W on CdSe(10-10)", "family": "semiconductors under one contact", "design": {"semiconductor": "CdSe", "face": "(10-10)", "contact": "W"}, "name": "W on CdSe(10-10)", "semiconductor": "CdSe", "semiconductor_face": "(10-10)", "contact": "W", "contact_structure": "bcc", "contact_space_group": "Im-3m", "spin": "none, so any magnetic order is left out", "terminating_element": null, "segregated_element": null, "method": "Periodic cells of alternating semiconductor and contact, each with two interfaces and its own orientation of the contact, which takes the strain. The learned potential PET-MAD chose each cell's endings and arrangement. Our DFT code then relaxed all but the semiconductor's middle in r²SCAN (PAW, 480 eV). A barrier joins r²SCAN's Fermi level to the bulk's HSE06 band edges through the electrostatic potential in that middle, with spin–orbit coupling in the valence edge. It and the interface energy are means of the cell's two interfaces. The interface energy is against the bulk semiconductor and the strained contact, whose strain energy is the learned potential's, at the chemical potentials given, which are in the middle of any range that is left free, and against the pure element for any added atoms. That with no reservoir has each cell at the potentials that favour it least, of those that the two crystals allow. A relaxation has settled once its forces are under 0.12 eV/Å and the next step promises under 0.03 eV, or once they are under 0.35 eV/Å and two steps have gained under 0.03 eV.", "check_against_measurements": {"summary": "The calculated electron barriers were compared with 84 published values, for cleanly laid metals and a few silicides on 16 semiconductors, and their difference between two semiconductors under one contact was 0.42 eV off (root mean square), or 0.38 eV without two partly finished cases. Diamond, SiC, GaN and ZnO were then set aside, as their barriers had been 0.6 to 1.2 eV off in separate checks of changing the contact, and on the other eleven it was 0.30 eV off, against 0.58 eV for predicting none, with barriers that were 0.16 eV too low on average, and nearly 0.4 eV on ZnS, ZnTe and CdTe. The difference between two contacts on one III–V crystal was worse than predicting none, and so was that between two nitrides or other such compounds on Si or Ge. On Ge, counting a later comparison, six of the seven contacts that were calculated under 0.35 eV measure 0.49 to 0.60. The ordered alloys, InAs, GaSb, AlSb, AlP, BP, BAs, BeTe, CdSe, the polar faces of CdS, compound contacts on any of these but Si and Ge, hole barriers, interface energies and the effect of changing the face are unchecked.", "properties": {"electron barrier": {"bar": "missed, with an error in a change of 0.42 eV, against a bar of 0.40 and 1.50 for predicting no change, once two partly finished cases are counted", "least_change_taken_as_resolved": "0.45 eV"}}, "failed": {"a barrier's change between two contacts on one III–V crystal": "an error in a change of 0.22 eV, against a bar of 0.40 and 0.17 for predicting no change", "a barrier's change between two nitrides or other such compounds on Si or Ge": "an error in a change of 0.36 eV, against a bar of 0.40 and 0.26 for predicting no change"}}, "notes": ["every interface is clean and at 0 K; the search lets the outer 3 to 4 Å of each crystal mix, which for a reactive metal can take up most or all of the contact, as that may be only 11 Å thick", "the search is short and can miss the lowest arrangement, and the barriers have no image lowering or band bending", "the k-mesh is shifted to leave out the zone's centre, so states at a band's very edge aren't sampled; a negative barrier means that the Fermi level lies in the band, and its size is rough", "VASP supplied the band edges' small steps from the k-mesh to the true extrema, and the spin–orbit shift"], "caution": "Some of these results are doubtful; see the notes after them.", "electron_barrier_eV": -0.35, "hole_barrier_eV": 1.77, "hse06_band_gap_eV": 1.41, "interface_energy_J_per_m2": 1.63, "interface_energy_with_no_reservoir_J_per_m2": 2.16, "values_are": "means over the cells", "cells_without_a_result": 0, "barrier_standard_error_eV": 0.1, "barrier_standard_error_is": "from the 0.14 eV by which such a contact's cells usually scatter", "chemical_potentials_against_the_elements_eV": {"Cd": -0.76, "Se": -0.76, "W": 0.0}, "cells": [{"contact_face": "(110)", "contact_strains_percent": [1.0, -0.9], "area_angstrom2": 92.4, "formula": "Cd36Se43W78", "electron_barrier_eV": -0.32, "hole_barrier_eV": 1.73, "interface_energy_J_per_m2": 1.79, "depth_of_the_deepest_atom_whose_bonding_differs_from_the_bulks_angstrom": 4.3, "k_mesh": [4, 2, 1], "largest_force_eV_per_angstrom": 0.118, "relaxation_settled": true, "thickest_mixed_layer_angstrom": 0.0, "contact_atoms": 78, "contact_atoms_over_3.6_angstrom_from_the_semiconductors": 52, "structure_from_the_learned_potential": {"lattice_angstrom": [[4.346, 7.089, 0.0], [-8.692, 7.089, 0.0], [-4.1, 3.461, 37.716]], "species": ["W", "W", "W", "W", "W", "W", "W", "W", "W", "W", "W", "W", "W", "W", "W", "W", "W", "W", "W", "W", "W", "W", "W", "W", "W", "W", "Se", "Se", "Se", "Se", "Se", "Se", "Se", "Cd", "Cd", "Cd", "Cd", "Se", "Se", "Se", "Cd", "Cd", "Cd", "Se", "Cd", "Se", "Cd", "Se", "Cd", "Se", "Cd", "Se", "Cd", "Se", "Cd", "Se", "Cd", "Se", "Cd", "Se", "Cd", "Se", "Cd", "Se", "Cd", "Se", "Cd", "Se", "Cd", "Se", "Cd", "Se", "Cd", "Se", "Cd", "Se", "Cd", "Se", "Cd", "Se", "Cd", "Se", "Cd", "Se", "Cd", "Se", "Cd", "Se", "Cd", "Se", "Cd", "Cd", "Se", "Se", "Cd", "Se", "Cd", "Cd", "Cd", "Se", "Se", "Se", "Se", "Se", "Se", "W", "W", "W", "W", "W", "W", "W", "W", "W", "W", "W", "W", "W", "W", "W", "W", "W", "W", "W", "W", "W", "W", "W", "W", "W", "W", "W", "W", "W", "W", "W", "W", "W", "W", "W", "W", "W", "W", "W", "W", "W", "W", "W", "W", "W", "W", "W", "W", "W", "W", "W", "W"], "cartesian_positions_angstrom": [[-1.181, 5.485, -15.499], [-3.546, 3.27, -15.5], [-1.562, 8.178, -15.458], [-3.885, 6.003, -15.456], [-4.546, 11.467, -15.438], [-6.542, 6.554, -15.439], [1.181, 7.677, -15.446], [1.48, 4.967, -15.441], [-1.863, 10.898, -15.446], [-6.902, 9.3, -15.422], [-4.215, 8.725, -15.42], [-0.847, 2.755, -15.404], [3.826, 7.13, -15.37], [-2.409, 4.414, -13.365], [-5.793, 10.434, -13.312], [-3.297, 12.475, -13.283], [-0.42, 9.274, -13.27], [0.054, 6.637, -13.268], [-5.357, 7.657, -13.244], [-5.029, 4.921, -13.209], [-2.647, 7.072, -13.179], [0.251, 3.873, -13.154], [-3.099, 9.818, -13.139], [0.65, 1.052, -13.137], [2.698, 6.02, -13.102], [-2.068, 1.76, -13.042], [-1.208, 5.469, -11.437], [-3.614, 3.399, -11.386], [-1.854, 8.593, -11.252], [-4.921, 9.314, -11.221], [1.445, 7.24, -11.207], [-0.262, 2.353, -11.168], [-4.179, 13.5, -11.177], [1.987, 4.327, -10.728], [-2.37, 11.384, -10.705], [-4.689, 6.49, -10.698], [-6.286, 6.901, -8.396], [-2.19, 4.305, -8.254], [2.083, 4.365, -8.146], [-2.237, 11.322, -8.111], [2.277, 6.944, -7.78], [-2.162, 6.775, -7.64], [0.058, 10.683, -6.894], [0.04, 7.987, -6.926], [-4.413, 10.602, -6.862], [-4.348, 7.956, -6.869], [-0.143, 3.466, -6.863], [0.212, 0.811, -7.011], [0.0, 7.088, -4.391], [0.0, 4.424, -4.391], [-4.346, 7.088, -4.391], [-4.346, 4.424, -4.391], [-4.346, 14.177, -4.391], [-4.346, 11.513, -4.391], [-2.173, 3.544, -3.136], [2.173, 7.968, -3.136], [-2.173, 10.633, -3.136], [-2.173, 7.968, -3.136], [-6.519, 10.633, -3.136], [-6.519, 7.968, -3.136], [2.173, 7.088, -0.627], [2.173, 4.424, -0.627], [-2.173, 7.088, -0.627], [-2.173, 4.424, -0.627], [-6.519, 7.088, -0.627], [-2.173, 11.513, -0.627], [0.0, 3.544, 0.627], [0.0, 0.879, 0.627], [0.0, 10.633, 0.627], [0.0, 7.968, 0.627], [-4.346, 10.633, 0.627], [-4.346, 7.968, 0.627], [-4.346, 14.177, 3.136], [-4.346, 11.513, 3.136], [0.0, 7.088, 3.136], [0.0, 4.424, 3.136], [-4.346, 7.088, 3.136], [-4.346, 4.424, 3.136], [-6.519, 10.633, 4.391], [-6.519, 7.968, 4.391], [-2.173, 3.544, 4.391], [2.173, 7.968, 4.391], [-2.173, 10.633, 4.391], [-2.173, 7.968, 4.391], [-6.469, 7.134, 6.902], [-2.164, 11.526, 6.939], [2.103, 7.06, 6.891], [2.061, 4.379, 6.924], [-2.064, 7.138, 6.904], [-2.211, 4.469, 6.848], [0.032, 10.284, 7.658], [-4.403, 10.491, 7.792], [0.017, 0.738, 8.143], [0.025, 7.831, 8.295], [-0.141, 3.471, 8.224], [-4.292, 7.921, 8.274], [0.265, 0.78, 10.746], [-0.487, 3.664, 10.854], [-4.495, 7.743, 10.879], [-3.949, 12.239, 11.33], [1.764, 8.478, 11.337], [-0.708, 6.287, 11.335], [-6.314, 10.128, 11.345], [-3.808, 4.934, 11.378], [-1.634, 9.544, 11.466], [0.012, 7.913, 13.184], [-5.634, 11.695, 13.268], [0.715, 2.402, 13.279], [-2.264, 5.696, 13.288], [-7.634, 6.75, 13.321], [-1.98, 2.933, 13.327], [-2.915, 11.082, 13.333], [2.743, 7.286, 13.359], [-4.971, 6.237, 13.368], [-0.278, 10.642, 13.369], [0.412, 5.135, 13.364], [-5.29, 8.903, 13.375], [-2.683, 8.383, 13.424], [1.561, 6.22, 15.515], [1.225, 8.949, 15.53], [-0.77, 4.043, 15.534], [-0.45, 1.298, 15.536], [-4.138, 10.038, 15.549], [-6.132, 5.105, 15.553], [-4.438, 12.749, 15.549], [1.89, 3.473, 15.549], [-1.106, 6.763, 15.561], [-6.47, 7.849, 15.559], [-1.451, 9.451, 15.572], [-3.448, 4.57, 15.591], [-3.803, 7.262, 15.593], [0.058, 7.837, 17.786], [-0.279, 10.565, 17.802], [-5.634, 11.66, 17.781], [2.724, 7.298, 17.778], [-1.951, 2.93, 17.79], [-2.28, 5.655, 17.801], [-2.622, 8.388, 17.804], [-2.953, 11.109, 17.796], [-7.639, 6.746, 17.786], [0.716, 2.39, 17.779], [0.389, 5.114, 17.784], [-4.962, 6.204, 17.802], [-5.298, 8.93, 17.793], [1.219, 8.932, 20.042], [-3.46, 4.568, 20.053], [-4.463, 12.747, 20.021], [-0.454, 1.297, 20.026], [-0.787, 4.023, 20.037], [-1.118, 6.747, 20.04], [-1.447, 9.475, 20.048], [-6.124, 5.106, 20.046], [-6.466, 7.839, 20.025], [1.884, 3.484, 20.028], [1.552, 6.205, 20.032], [-3.788, 7.292, 20.045], [-4.125, 10.028, 20.029]]}, "structure_relaxed_in_r2scan": {"lattice_angstrom": [[4.346, 7.089, 0.0], [-8.692, 7.089, 0.0], [-4.103, 3.448, 37.727]], "species": ["W", "W", "W", "W", "W", "W", "W", "W", "W", "W", "W", "W", "W", "W", "W", "W", "W", "W", "W", "W", "W", "W", "W", "W", "W", "W", "Se", "Se", "Se", "Se", "Se", "Se", "Se", "Cd", "Cd", "Cd", "Cd", "Se", "Se", "Se", "Cd", "Cd", "Cd", "Se", "Cd", "Se", "Cd", "Se", "Cd", "Se", "Cd", "Se", "Cd", "Se", "Cd", "Se", "Cd", "Se", "Cd", "Se", "Cd", "Se", "Cd", "Se", "Cd", "Se", "Cd", "Se", "Cd", "Se", "Cd", "Se", "Cd", "Se", "Cd", "Se", "Cd", "Se", "Cd", "Se", "Cd", "Se", "Cd", "Se", "Cd", "Se", "Cd", "Se", "Cd", "Se", "Cd", "Cd", "Se", "Se", "Cd", "Se", "Cd", "Cd", "Cd", "Se", "Se", "Se", "Se", "Se", "Se", "W", "W", "W", "W", "W", "W", "W", "W", "W", "W", "W", "W", "W", "W", "W", "W", "W", "W", "W", "W", "W", "W", "W", "W", "W", "W", "W", "W", "W", "W", "W", "W", "W", "W", "W", "W", "W", "W", "W", "W", "W", "W", "W", "W", "W", "W", "W", "W", "W", "W", "W", "W"], "cartesian_positions_angstrom": [[-1.176, 5.496, -15.508], [-3.531, 3.271, -15.499], [-1.547, 8.185, -15.455], [-3.867, 6.005, -15.466], [-4.532, 11.477, -15.431], [-6.54, 6.556, -15.45], [1.186, 7.686, -15.454], [1.474, 4.974, -15.467], [-1.839, 10.897, -15.46], [-6.884, 9.316, -15.446], [-4.203, 8.729, -15.424], [-0.841, 2.768, -15.417], [3.825, 7.144, -15.368], [-2.42, 4.415, -13.374], [-5.795, 10.451, -13.33], [-3.27, 12.463, -13.292], [-0.388, 9.286, -13.266], [0.065, 6.626, -13.295], [-5.344, 7.651, -13.268], [-5.028, 4.948, -13.234], [-2.628, 7.09, -13.197], [0.259, 3.849, -13.2], [-3.084, 9.835, -13.155], [0.683, 1.064, -13.166], [2.693, 6.022, -13.125], [-2.053, 1.727, -13.049], [-1.213, 5.476, -11.462], [-3.682, 3.506, -11.38], [-1.839, 8.608, -11.256], [-4.93, 9.306, -11.284], [1.43, 7.239, -11.203], [-0.297, 2.36, -11.205], [-4.145, 13.52, -11.229], [1.97, 4.362, -10.764], [-2.347, 11.374, -10.713], [-4.726, 6.49, -10.69], [-6.314, 6.888, -8.442], [-2.195, 4.312, -8.25], [2.084, 4.364, -8.146], [-2.265, 11.282, -8.083], [2.283, 6.94, -7.793], [-2.166, 6.789, -7.624], [0.029, 10.687, -6.916], [0.05, 7.983, -6.915], [-4.431, 10.559, -6.86], [-4.367, 7.927, -6.843], [-0.141, 3.464, -6.883], [0.203, 0.81, -6.984], [0.0, 7.088, -4.391], [0.0, 4.424, -4.391], [-4.346, 7.088, -4.391], [-4.346, 4.424, -4.391], [-4.346, 14.177, -4.391], [-4.346, 11.513, -4.391], [-2.173, 3.544, -3.136], [2.173, 7.968, -3.136], [-2.173, 10.633, -3.136], [-2.173, 7.968, -3.136], [-6.519, 10.633, -3.136], [-6.519, 7.968, -3.136], [2.173, 7.088, -0.627], [2.173, 4.424, -0.627], [-2.173, 7.088, -0.627], [-2.173, 4.424, -0.627], [-6.519, 7.088, -0.627], [-2.173, 11.513, -0.627], [0.0, 3.544, 0.627], [0.0, 0.879, 0.627], [0.0, 10.633, 0.627], [0.0, 7.968, 0.627], [-4.346, 10.633, 0.627], [-4.346, 7.968, 0.627], [-4.346, 14.177, 3.136], [-4.346, 11.513, 3.136], [0.0, 7.088, 3.136], [0.0, 4.424, 3.136], [-4.346, 7.088, 3.136], [-4.346, 4.424, 3.136], [-6.519, 10.633, 4.391], [-6.519, 7.968, 4.391], [-2.173, 3.544, 4.391], [2.173, 7.968, 4.391], [-2.173, 10.633, 4.391], [-2.173, 7.968, 4.391], [-6.462, 7.122, 6.909], [-2.158, 11.52, 6.93], [2.129, 7.06, 6.914], [2.065, 4.378, 6.908], [-2.071, 7.124, 6.916], [-2.215, 4.468, 6.831], [0.037, 10.277, 7.638], [-4.406, 10.502, 7.794], [0.037, 0.723, 8.129], [0.026, 7.83, 8.277], [-0.129, 3.477, 8.242], [-4.289, 7.936, 8.261], [0.23, 0.798, 10.781], [-0.585, 3.665, 10.845], [-4.509, 7.762, 10.896], [-3.962, 12.255, 11.34], [1.778, 8.49, 11.332], [-0.693, 6.308, 11.363], [-6.365, 10.158, 11.376], [-3.836, 4.954, 11.385], [-1.638, 9.563, 11.462], [0.046, 7.921, 13.204], [-5.614, 11.69, 13.279], [0.724, 2.381, 13.313], [-2.262, 5.667, 13.322], [-7.64, 6.74, 13.355], [-1.953, 2.923, 13.352], [-2.919, 11.079, 13.355], [2.73, 7.294, 13.375], [-4.955, 6.253, 13.364], [-0.276, 10.653, 13.368], [0.413, 5.128, 13.35], [-5.28, 8.91, 13.372], [-2.677, 8.406, 13.42], [1.555, 6.224, 15.504], [1.225, 8.949, 15.545], [-0.771, 4.05, 15.539], [-0.46, 1.31, 15.556], [-4.14, 10.04, 15.555], [-6.126, 5.114, 15.554], [-4.433, 12.756, 15.557], [1.891, 3.484, 15.557], [-1.106, 6.761, 15.556], [-6.469, 7.856, 15.562], [-1.458, 9.447, 15.568], [-3.453, 4.567, 15.588], [-3.796, 7.267, 15.575], [0.066, 7.834, 17.785], [-0.271, 10.571, 17.797], [-5.637, 11.667, 17.778], [2.733, 7.3, 17.79], [-1.95, 2.926, 17.805], [-2.274, 5.657, 17.804], [-2.617, 8.392, 17.814], [-2.94, 11.111, 17.802], [-7.636, 6.748, 17.794], [0.725, 2.393, 17.786], [0.386, 5.116, 17.794], [-4.963, 6.208, 17.803], [-5.285, 8.93, 17.794], [1.225, 8.936, 20.048], [-3.453, 4.569, 20.047], [-4.455, 12.741, 20.022], [-0.449, 1.292, 20.036], [-0.783, 4.02, 20.036], [-1.113, 6.743, 20.048], [-1.439, 9.47, 20.054], [-6.117, 5.098, 20.036], [-6.46, 7.837, 20.024], [1.893, 3.483, 20.02], [1.556, 6.201, 20.04], [-3.779, 7.289, 20.038], [-4.123, 10.031, 20.025]]}}, {"contact_face": "(110)", "contact_strains_percent": [6.9, 1.5], "area_angstrom2": 61.6, "formula": "Cd23Se29W56", "electron_barrier_eV": -0.39, "hole_barrier_eV": 1.81, "interface_energy_J_per_m2": 1.47, "rough_electron_barriers_at_the_semiconductors_upper_and_lower_faces_from_the_field_in_its_middle_eV": [-0.26, -0.53], "depth_of_the_deepest_atom_whose_bonding_differs_from_the_bulks_angstrom": 3.6, "k_mesh": [4, 4, 1], "largest_force_eV_per_angstrom": 0.052, "relaxation_settled": true, "thickest_mixed_layer_angstrom": 0.0, "contact_atoms": 56, "contact_atoms_over_3.6_angstrom_from_the_semiconductors": 40, "structure_from_the_learned_potential": {"lattice_angstrom": [[0.0, 7.089, 0.0], [-8.692, 0.0, 0.0], [3.85, 3.068, 38.632]], "species": ["W", "W", "W", "W", "W", "W", "W", "W", "W", "W", "W", "W", "W", "W", "W", "W", "Se", "Se", "Se", "Se", "Cd", "Cd", "Cd", "Cd", "Se", "Se", "Cd", "Se", "Cd", "Se", "Cd", "Se", "Cd", "Se", "Cd", "Se", "Cd", "Se", "Cd", "Se", "Cd", "Se", "Cd", "Se", "Cd", "Se", "Cd", "Se", "Cd", "Se", "Cd", "Se", "Cd", "Se", "Cd", "Se", "Cd", "Se", "Cd", "Se", "Cd", "Se", "Cd", "Se", "Se", "Se", "Se", "Se", "W", "W", "W", "W", "W", "W", "W", "W", "W", "W", "W", "W", "W", "W", "W", "W", "W", "W", "W", "W", "W", "W", "W", "W", "W", "W", "W", "W", "W", "W", "W", "W", "W", "W", "W", "W", "W", "W", "W", "W"], "cartesian_positions_angstrom": [[-3.193, 4.549, -15.014], [-8.605, 5.434, -15.015], [-5.302, 6.334, -14.986], [-2.038, 0.118, -14.978], [-6.402, 3.639, -14.928], [-0.959, 2.73, -14.927], [-4.25, 1.878, -14.915], [-7.482, 0.992, -14.898], [-1.549, 4.931, -12.924], [-6.958, 5.784, -12.904], [-2.623, 2.382, -12.884], [-4.727, 4.176, -12.802], [-8.045, 3.281, -12.803], [-3.554, 6.741, -12.803], [-5.986, 1.36, -12.719], [-0.446, 0.404, -12.653], [-8.642, 5.35, -11.003], [-5.366, 6.456, -11.016], [-2.309, 0.821, -10.87], [-7.851, 1.706, -10.804], [-2.843, 3.944, -10.494], [-5.693, 3.283, -10.354], [-2.164, -0.004, -8.162], [-6.468, 6.931, -8.195], [-6.509, 4.292, -8.073], [-2.179, 4.434, -8.06], [-8.692, 3.445, -6.841], [-8.646, 0.801, -6.985], [-4.328, 3.512, -6.811], [-4.348, 0.856, -6.975], [-4.346, 7.088, -4.391], [-4.346, 4.424, -4.391], [-8.692, 7.088, -4.391], [-8.692, 4.424, -4.391], [-6.519, 3.544, -3.136], [-6.519, 0.879, -3.136], [-2.173, 3.544, -3.136], [-2.173, 0.879, -3.136], [-2.173, 7.088, -0.627], [-2.173, 4.424, -0.627], [-6.519, 7.088, -0.627], [-6.519, 4.424, -0.627], [-4.346, 3.544, 0.627], [-4.346, 0.879, 0.627], [-8.692, 3.544, 0.627], [-8.692, 0.879, 0.627], [-8.692, 7.088, 3.136], [-8.692, 4.424, 3.136], [-4.346, 7.088, 3.136], [-4.346, 4.424, 3.136], [-2.173, 3.544, 4.391], [-2.173, 0.879, 4.391], [-6.519, 3.544, 4.391], [-6.519, 0.879, 4.391], [-6.388, 7.065, 6.843], [-6.499, 4.386, 6.965], [-2.34, 7.084, 6.872], [-2.155, 4.406, 6.929], [-4.302, 3.258, 7.91], [-8.693, 0.788, 7.986], [-8.683, 3.43, 8.087], [-4.382, 0.721, 8.293], [-8.39, 0.281, 10.458], [-0.288, 4.299, 10.821], [-3.41, 3.317, 10.886], [-6.507, 2.353, 10.906], [-5.76, 5.799, 11.045], [-2.569, 6.853, 11.05], [-2.056, 4.638, 12.663], [-5.23, 3.756, 12.694], [-8.434, 2.721, 12.741], [-7.649, 5.449, 12.779], [-3.066, 1.805, 12.848], [-6.346, 0.831, 12.881], [-4.169, 6.359, 12.961], [-0.925, 0.171, 12.969], [-6.917, 3.183, 14.905], [-3.654, 4.067, 14.939], [-1.48, 2.344, 14.941], [-4.742, 1.44, 14.946], [-0.418, 4.929, 14.971], [-5.854, 5.79, 15.002], [-7.956, 0.527, 15.02], [-2.545, 6.714, 15.056], [-8.531, 2.737, 17.141], [-0.93, 0.081, 17.163], [-2.021, 4.498, 17.144], [-3.101, 1.858, 17.145], [-4.204, 6.278, 17.158], [-5.272, 3.613, 17.138], [-6.36, 0.968, 17.147], [-7.458, 5.377, 17.146], [-1.476, 2.294, 19.321], [-2.567, 6.717, 19.326], [-3.65, 4.062, 19.324], [-4.732, 1.408, 19.322], [-5.822, 5.83, 19.325], [-6.905, 3.177, 19.318], [-7.994, 0.519, 19.321], [-0.391, 4.947, 19.326], [-3.102, 1.851, 21.494], [-4.185, 6.269, 21.505], [-5.279, 3.628, 21.502], [-6.367, 0.951, 21.487], [-7.46, 5.389, 21.496], [-8.539, 2.746, 21.493], [-0.938, 0.069, 21.5], [-2.028, 4.51, 21.512]]}, "structure_relaxed_in_r2scan": {"lattice_angstrom": [[0.0, 7.089, 0.0], [-8.692, 0.0, 0.0], [3.842, 3.046, 38.581]], "species": ["W", "W", "W", "W", "W", "W", "W", "W", "W", "W", "W", "W", "W", "W", "W", "W", "Se", "Se", "Se", "Se", "Cd", "Cd", "Cd", "Cd", "Se", "Se", "Cd", "Se", "Cd", "Se", "Cd", "Se", "Cd", "Se", "Cd", "Se", "Cd", "Se", "Cd", "Se", "Cd", "Se", "Cd", "Se", "Cd", "Se", "Cd", "Se", "Cd", "Se", "Cd", "Se", "Cd", "Se", "Cd", "Se", "Cd", "Se", "Cd", "Se", "Cd", "Se", "Cd", "Se", "Se", "Se", "Se", "Se", "W", "W", "W", "W", "W", "W", "W", "W", "W", "W", "W", "W", "W", "W", "W", "W", "W", "W", "W", "W", "W", "W", "W", "W", "W", "W", "W", "W", "W", "W", "W", "W", "W", "W", "W", "W", "W", "W", "W", "W"], "cartesian_positions_angstrom": [[-3.188, 4.558, -14.972], [-8.613, 5.444, -15.003], [-5.289, 6.329, -14.963], [-2.022, 0.126, -14.971], [-6.386, 3.648, -14.902], [-0.95, 2.726, -14.889], [-4.245, 1.893, -14.887], [-7.473, 1.0, -14.879], [-1.498, 4.956, -12.895], [-7.017, 5.762, -12.881], [-2.619, 2.382, -12.86], [-4.716, 4.195, -12.78], [-8.028, 3.282, -12.766], [-3.495, 6.793, -12.799], [-5.986, 1.361, -12.749], [-0.449, 0.441, -12.604], [-8.657, 5.397, -10.93], [-5.335, 6.399, -11.083], [-2.313, 0.868, -10.813], [-7.794, 1.667, -10.772], [-2.826, 3.993, -10.512], [-5.642, 3.293, -10.343], [-2.176, 0.026, -8.144], [-6.534, 6.951, -8.339], [-6.51, 4.31, -8.051], [-2.204, 4.452, -8.028], [-8.706, 3.464, -6.886], [-8.645, 0.811, -6.957], [-4.344, 3.484, -6.826], [-4.412, 0.83, -6.977], [-4.346, 7.088, -4.391], [-4.346, 4.424, -4.391], [-8.692, 7.088, -4.391], [-8.692, 4.424, -4.391], [-6.519, 3.544, -3.136], [-6.519, 0.879, -3.136], [-2.173, 3.544, -3.136], [-2.173, 0.879, -3.136], [-2.173, 7.088, -0.627], [-2.173, 4.424, -0.627], [-6.519, 7.088, -0.627], [-6.519, 4.424, -0.627], [-4.346, 3.544, 0.627], [-4.346, 0.879, 0.627], [-8.692, 3.544, 0.627], [-8.692, 0.879, 0.627], [-8.692, 7.088, 3.136], [-8.692, 4.424, 3.136], [-4.346, 7.088, 3.136], [-4.346, 4.424, 3.136], [-2.173, 3.544, 4.391], [-2.173, 0.879, 4.391], [-6.519, 3.544, 4.391], [-6.519, 0.879, 4.391], [-6.417, 7.072, 6.873], [-6.505, 4.391, 6.948], [-2.328, 7.09, 6.907], [-2.159, 4.412, 6.914], [-4.309, 3.281, 7.937], [-8.698, 0.808, 7.998], [-8.689, 3.453, 8.126], [-4.392, 0.738, 8.275], [-8.376, 0.31, 10.506], [-0.296, 4.294, 10.823], [-3.435, 3.353, 10.889], [-6.526, 2.366, 10.946], [-5.776, 5.815, 11.105], [-2.565, 6.88, 11.009], [-2.037, 4.589, 12.672], [-5.207, 3.746, 12.726], [-8.488, 2.717, 12.747], [-7.677, 5.45, 12.796], [-3.08, 1.819, 12.843], [-6.312, 0.816, 12.884], [-4.116, 6.383, 12.945], [-0.967, 0.142, 12.949], [-6.93, 3.183, 14.891], [-3.663, 4.069, 14.952], [-1.49, 2.352, 14.932], [-4.756, 1.445, 14.947], [-0.424, 4.936, 14.987], [-5.862, 5.801, 15.009], [-7.955, 0.536, 14.992], [-2.544, 6.714, 15.066], [-8.533, 2.728, 17.139], [-0.932, 0.083, 17.152], [-2.022, 4.493, 17.154], [-3.103, 1.851, 17.137], [-4.204, 6.28, 17.147], [-5.268, 3.613, 17.142], [-6.366, 0.97, 17.133], [-7.461, 5.377, 17.138], [-1.477, 2.284, 19.31], [-2.568, 6.713, 19.315], [-3.652, 4.054, 19.309], [-4.729, 1.393, 19.309], [-5.831, 5.829, 19.306], [-6.906, 3.174, 19.306], [-7.994, 0.516, 19.313], [-0.396, 4.94, 19.309], [-3.101, 1.837, 21.483], [-4.18, 6.259, 21.497], [-5.278, 3.62, 21.464], [-6.364, 0.929, 21.466], [-7.455, 5.389, 21.485], [-8.533, 2.744, 21.477], [-0.934, 0.06, 21.479], [-2.031, 4.496, 21.484]]}}], "notes_on_the_results": {"notes": ["in cells 1 and 2 the two interfaces together are rich in the semiconductor's anions, as the search could choose among a face's endings and add atoms; a real contact with fewer to draw on could have another barrier", "at electron barriers under 0.16 eV the Fermi level is inside r²SCAN's own conduction band, whose electrons may hold the barrier up", "the search could add or remove atoms at the chemical potentials given, as if from a reservoir, and the interface energy includes what that gained; had the two crystals been their only source, with pure elements left over, the same cells would give 2.16 J/m², or less if those elements reacted in turn", "the calculated gap is 0.2 to 0.4 eV narrower than the measured one"]}, "run_times": ["structure search with the learned potential PET-MAD, 3 runs (108 to 157 atoms): 770 to 858 s each on 16 vCPUs (AMD EPYC).", "r²SCAN relaxation in our DFT code, 2 runs (108 to 157 atoms): 220 to 435 s each on 16 vCPUs (Intel Xeon).", "r²SCAN single point in our DFT code (157 atoms): 357 s on 60 vCPUs (AMD EPYC).", "r²SCAN single point in our DFT code (108 atoms): 379 s on 16 vCPUs (Intel Xeon)."]}